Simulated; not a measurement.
{"formula": "KCaAsCl6", "space_group": "P312", "property": "electric field gradients and quadrupole couplings", "method": {"name": "r²SCAN+rVV10", "program": "dft", "known_error": "In our tests on 74 crystals, 83 quadrupole couplings of various elements lay typically 10% from the measured ones, and within 25% four times in five, though small ones can be far off."}, "notes": ["The gradients are for atoms at rest. Vzz is the tensor's principal value of largest size. A coupling is the size of eQVzz/h, for the isotope's tabulated quadrupole moment Q (Stone, IAEA, INDC(NDS)-0833, 2021).", "The remaining notes are on the crystal's structure and ground state.", "The gap of a halide in r²SCAN+rVV10 is typically 25 to 35% too narrow, by our tests."], "values": {"sites": {"K": {"Vzz_1e21_V_per_m2": -0.3, "asymmetry": 0.0, "isotope": "39K", "quadrupole_coupling_size_MHz": 0.434, "highest_NQR_line_MHz": 0.217}, "Ca": {"Vzz_1e21_V_per_m2": 0.96, "asymmetry": 0.0, "isotope": "43Ca", "quadrupole_coupling_size_MHz": 0.944, "highest_NQR_line_MHz": 0.202}, "As": {"Vzz_1e21_V_per_m2": -0.075, "asymmetry": 0.0, "isotope": "75As", "quadrupole_coupling_size_MHz": 0.567, "highest_NQR_line_MHz": 0.284}, "Cl": {"Vzz_1e21_V_per_m2": 12.8, "asymmetry": 0.32, "Vzz_axis": "towards a neighbouring As", "isotope": "35Cl", "quadrupole_coupling_size_MHz": 25.2, "highest_NQR_line_MHz": 12.8}}}, "structure": {"cell": {"a": 6.813, "c": 6.519}, "sites": [["K", "1a", 0, 0, 0], ["Ca", "1d", "1/3", "2/3", 0.5], ["As", "1f", "2/3", "1/3", 0.5], ["Cl", "6l", 0.3795, 0.0238, 0.7243]], "relaxed_in": "r²SCAN+rVV10", "starting_structure": "a calculated one from the Alexandria database"}, "ground_state": {"method": "r²SCAN+rVV10", "program": "dft", "energy_above_hull_meV_per_atom": 62, "magnetic_order": "none"}, "notes_on_the_results": {"notes": ["By Löwdin's projections, Cl's p orbital along the axis of Vzz holds 1.66 electrons, and the two across it 1.91 each on average. These counts move charge from anions to cations, so they compare only between sites with like neighbours, and to about 0.03 electron. In our tests such counts followed large changes of a gradient, but not always those of about 10%."]}, "run_times": {"this_property": ["r²SCAN+rVV10 single point with electric field gradients (9 atoms, 150 k-points): 22 s on 4 vCPUs (Intel Xeon).", "r²SCAN+rVV10 single point (9 atoms, 150 k-points): 27 s on 4 vCPUs (Intel Xeon).", "Together these used 3.3 vCPU-minutes."]}}